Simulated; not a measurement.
{"formula": "CuP10", "space_group": "P-1", "property": "point defect", "of": {"defect": "C on P's site", "site": ["P", "2i", 0.1725, 0.1276, 0.0086]}, "method": {"name": "r²SCAN+rVV10 supercell at one k-point, searched from several starting structures in PBEsol, corrected for its size, and set against HSE06's band edges", "program": "VASP 6.6.1, with our DFT code for the band edges and the permittivity, and pydefect 0.10.1 for the correction", "known_error": "Twenty-four acceptors' levels were 0.26 eV from measured ones on average, and mostly too deep; formation energies were 0.5 eV off for Schottky and Frenkel pairs, nearly all in halides, and a like calculation of neutral oxygen vacancies was 0.8 eV off."}, "notes": ["The remaining notes are on the crystal's structure and ground state.", "The gap in r²SCAN+rVV10 is typically 20 to 30% too narrow, by our tests."], "caution": "Some of these results are doubtful; see the notes after them.", "structure": {"cell": {"a": 7.114, "b": 11.495, "c": 11.83, "alpha": 68.08, "beta": 83.5, "gamma": 84.02}, "sites": [["Cu", "2i", 0.2294, 0.1176, 0.468], ["Cu", "2i", 0.2262, 0.823, 0.7524], ["P", "2i", 0.0542, 0.3203, 0.9201], ["P", "2i", 0.0547, 0.5482, 0.6916], ["P", "2i", 0.0619, 0.8305, 0.462], ["P", "2i", 0.0672, 0.1018, 0.2005], ["P", "2i", 0.1626, 0.8968, 0.2638], ["P", "2i", 0.1672, 0.6307, 0.5004], ["P", "2i", 0.1725, 0.1276, 0.0086], ["P", "2i", 0.1848, 0.355, 0.7338], ["P", "2i", 0.2258, 0.4393, 0.9776], ["P", "2i", 0.2491, 0.2044, 0.259], ["P", "2i", 0.2504, 0.9054, 0.5453], ["P", "2i", 0.239, 0.6117, 0.795], ["P", "2i", 0.4796, 0.4271, 0.2918], ["P", "2i", 0.4892, 0.6497, 0.0567], ["P", "2i", 0.4766, 0.9063, 0.2677], ["P", "2i", 0.4881, 0.1594, 0.5327], ["P", "2i", 0.4794, 0.6381, 0.5127], ["P", "2i", 0.4849, 0.1471, 0.0131], ["P", "2i", 0.4925, 0.8862, 0.7923], ["P", "2i", 0.5002, 0.6278, 0.2487]], "relaxed_in": "r²SCAN+rVV10", "starting_structure": "a calculated one from the Materials Project"}, "values": {"host_band_gap_eV": 1.67, "stable_charges": [0, -1], "transition_levels": [{"charges": "0/-1", "above_valence_band_eV": 0.3, "below_conduction_band_eV": 1.38, "kind": "probably a shallow acceptor"}], "formation_energy_with_fermi_level_at_valence_band_top_eV": {"0": 2.41, "-1": 2.7}, "formation_energy_with_fermi_level_in_mid_gap_eV": 1.87, "growth_for_these_energies": {"favours_the_defect": "most", "chemical_potentials_from_elements_at_0_K_eV": {"C": 0.0, "P": -0.01}, "in_equilibrium_with": ["elemental C", "solid Cu₂P₇ from the Materials Project"]}, "unpaired_electrons": {"0": 1, "-1": 0}}, "ground_state": {"method": "r²SCAN+rVV10", "program": "our DFT code", "energy_above_hull_meV_per_atom": 0, "magnetic_order": "none"}, "notes_on_the_results": {"notes": ["Charges from +1 to −1 were calculated, in a supercell of 88 atoms whose images lie 12.9 Å apart. There, at one mean-value k-point, away from Γ, VASP relaxed nine defect structures with PBEsol, and then, with r²SCAN+rVV10, the best at each charge that the defect held. A relaxation stops, often at its first step in the second functional, once it is predicted to gain under 4 meV more in the first or 8 meV in the second, and that gain is counted. One that runs out of steps may have up to 50 meV left. The size correction (after Kumagai and Oba) uses a static permittivity of 7.8 to 12.4 by axis. Of three sites it is on the one that is lowest at a charge of −1, by 0.02 and 0.25 eV in PBEsol. Its other charges were started only there, and on another site its levels may differ. Of the 20 sites that P has, only three were calculated.", "Aligned by the mean electrostatic potential, HSE06's valence-band top lies 0.31 eV below r²SCAN+rVV10's, and its conduction-band bottom 0.20 eV above r²SCAN+rVV10's, whose gap is 1.15 eV with the supercell's settings. Unless it is said below, a deep level stays put while those edges move, so its depth changes by that edge's shift.", "At a charge of 0 the hole has a wide orbital made of the band's own states, so that hole's energy is counted from the valence-band top, and moves with it from r²SCAN to HSE06.", "At a charge of −1, it has 3 P at 1.78 Å, where P had 3 P at 2.19 to 2.27 Å, and lies 0.6 Å off the site. At a charge of 0, with one unpaired electron and 49% of the atoms' spin on two P and one Cu, it has 3 P at 1.77 to 1.80 Å, where P had 3 P at 2.19 to 2.27 Å, and lies 0.6 Å off the site.", "The following capture's numbers are only for information, and aren't settled, since a carrier has a wide orbital, which so small a cell confines. At a charge of 0 the defect can capture an electron from the conduction-band bottom, which frees 1.38 eV. The atoms then move, by 1.7 amu^½ Å in mass-weighted distance, and give 0.13 eV to phonons, so the emission peaks at 1.25 eV. By the forces that set off that motion, the phonons' mean energy is 32 meV, and so the Huang–Rhys factor is 4.1. That makes the band 0.15 eV wide at half its height in the cold, and 0.20 eV at 300 K. The two states' parabolas cross 3.0 eV up, which is the classical barrier to capture without light. Any error in HSE06's gap passes into these energies.", "The level (0/−1) is probably shallow, since nearly all of its depth is the correction for the cell's size. Only the nearest neighbours are listed, so longer bonds may be left out."]}, "run_times": {"this_property": ["Our DFT code, r²SCAN single point, 2 runs (44 atoms): 15 s (12 k-points) and 27 s (54 k-points) on 16 vCPUs (AMD EPYC).", "Our DFT code, r²SCAN single point with band energies, 3 runs (44 atoms, 12 k-points): from 28 s (bands at 45 k-points) to 51 s (bands at 84 k-points) on 16 vCPUs (AMD EPYC), summing to 1.9 min.", "Our DFT code, HSE06 single point with band energies (44 atoms, 8 k-points, bands at 5 k-points): 7.0 min on 32 vCPUs (AMD EPYC).", "Our DFT code, r²SCAN single point with band energies (44 atoms, 24 k-points, bands at 4 k-points): 15 s on 16 vCPUs (AMD EPYC).", "Our DFT code, r²SCAN DFPT Γ-point phonons, permittivity and Born charges with their ground state (44 atoms, 36 k-points, further k-points of its own for the field's response): 10 min on 16 vCPUs (AMD EPYC).", "pydefect, finite-size charge corrections, 10 runs: 2 to 3 s each on 4 vCPUs (AMD EPYC), summing to 23 s.", "Its runs, timed or not, include those on the perfect crystal, and any on an element, but not those behind its hull of competing phases."]}}